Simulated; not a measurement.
{"material": "amorphous Zn₃₈Sn₂₉Zr₂₈Ga₅ oxide", "family": "amorphous oxide semiconductors", "design": {"base": "Zn", "second": "Sn", "second_percent": 29, "third": "Ga", "third_percent": 5, "fourth": "Zr", "fourth_percent": 28}, "nominal_atomic_percent": {"Ga": 1.93, "O": 61.46, "Sn": 11.18, "Zn": 14.64, "Zr": 10.79}, "method": "The learned potential PET-MAD-S 1.6 cooled 6 melts of about 100 atoms (starting temperature 3100 to 4300 K) at 67 to 94 K/ps, with its pressure corrected to DFT's, to 45% of their starting temperature, and then to 300 K in a few ps. r²SCAN+rVV10 then relaxed each glass's atoms and volume at 0 K. Springs kept the hot anions from pairing. So fast a quench leaves more disorder than a real glass has, and the composition may really crystallise or unmix. VASP then calculated the cells in r²SCAN+rVV10 at one k-point, without spin. A cell counts as relaxed if no force is over 0.15 eV/Å. A learned potential proposes how the ions follow a strain or a field, and directions in which it slides are pinned. That can leave one cell's modulus a fifth too high. The moduli are Voigt's averages, an upper bound. Neighbours are counted within 1.32 times the cation's usual distance to its three nearest anions, and their means are over the cations. The mean bond length averages each kind of bond's median. The formation energy is from the elements' crystals and molecules, whose runs had their own cutoff and k-meshes, with no correction. The electrons' responses are plain r²SCAN's. ε∞ is from our DFT code, by perturbation theory on a 3×3×3 mesh, with the cells as VASP had relaxed them. The ions' part of κ is VASP's, with Born charges from a finite field at one k-point. The spectrum is VASP's, of independent electrons on a 3×3×3 mesh, with the empty bands raised by HSE06's shift. Tauc's line is fitted where α is 30,000 to 200,000 per cm, and no gap is given where it ends well below the cells' lowest transitions. The index is at 633 nm, from our DFT code's ε∞, with that spectrum's dispersion.", "check_against_measurements": {"summary": "Against measurements on dense films and bulk glasses of oxides and oxynitrides, this method's mean error, and its root-mean-square error in a change, were: density 1% low and 5% (45 cases); Young's modulus 18% low and 21% (29 cases); index 1% high and 3% (34 cases); dielectric constant κ 3% low and 37% (76 cases); Tauc gap 13% low and 23% (31 cases, and 1 with no value). Over amorphous materials of all sorts, they were 1% high and 2% for 50 bond lengths, and 1% high and 13% for 53 coordination numbers. No formation energy or thermal conductivity was compared. Those cases had ε∞ from VASP's finite field at one k-point, so the index and κ with our DFT code's ε∞ haven't been compared with measurements.", "properties": {"density": {"bar": "met", "least_change_taken_as_resolved": "12%"}, "Young's modulus": {"bar": "missed, with an error in a change of 21% (23% among films), against a bar of 11% and 64% for predicting no change", "least_change_taken_as_resolved": "26%"}, "refractive index": {"bar": "missed, with an error in a change of 4.1% among films, against a bar of 3.5% and 19% for predicting no change", "least_change_taken_as_resolved": "7%"}, "dielectric constant κ": {"bar": "missed, with an error in a change of 37% (45% among films), against a bar of 15% and 90% for predicting no change", "least_change_taken_as_resolved": "57%"}, "mean bond length": {"bar": "missed, with an error in a change of 2.7% among films, against a bar of 2% and 22% for predicting no change", "least_change_taken_as_resolved": "4%"}, "mean coordination number": {"bar": "missed, with an error in a change of 13% (15% among films), against a bar of 10% and 69% for predicting no change", "least_change_taken_as_resolved": "17%"}}}, "density_g_per_cm3": {"mean": 5.934, "standard_error": 0.047, "cells": 6}, "youngs_modulus_gpa": {"mean": 128.522, "standard_error": 3.676, "cells": 6}, "refractive_index": {"mean": 2.112, "standard_error": 0.008, "cells": 4}, "static_dielectric_constant": {"mean": 16.566, "standard_error": 0.278, "cells": 4}, "mean_coordination": {"mean": 5.487, "standard_error": 0.039, "cells": 6}, "mean_bond_length_angstrom": {"mean": 2.065, "standard_error": 0.003, "cells": 6}, "formation_energy_ev_per_atom": {"mean": -2.317, "standard_error": 0.015, "cells": 6}, "reuss_lower_bound_on_youngs_modulus_gpa": 122.525, "neighbours": {"Ga": {"O": {"number": 4.833, "median_distance_angstrom": 1.919}}, "O": {"Ga": {"number": 0.157, "median_distance_angstrom": 1.919}, "Sn": {"number": 1.054, "median_distance_angstrom": 2.059}, "Zn": {"number": 1.078, "median_distance_angstrom": 2.011}, "Zr": {"number": 1.151, "median_distance_angstrom": 2.141}}, "Sn": {"O": {"number": 5.821, "median_distance_angstrom": 2.059}}, "Zn": {"O": {"number": 4.534, "median_distance_angstrom": 2.011}}, "Zr": {"O": {"number": 6.554, "median_distance_angstrom": 2.141}}}, "notes_on_the_results": {"remarks": ["HSE06's highest filled and lowest empty levels at Γ, which may be a defect's, lie 3.20, 3.15, 3.42, 3.37 eV apart in the cells. It puts the six levels on each side of the gap 1.19 eV further apart, on average, than r²SCAN does.", "No Tauc gap is given, since the fitted line ends below the cells' lowest transitions.", "The cells' own indices are 2.102, 2.123, 2.127, 2.094, and those cells' mean density is 5.899 g/cm³."]}, "run_times": ["r²SCAN response to a field in our DFT code, 4 runs (99 to 101 atoms): 27 to 31 s each on one H100."]}